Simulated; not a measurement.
{"formula": "BiTaS4", "space_group": "C2/m", "property": "relaxed structure and formation energy", "method": {"name": "r²SCAN+rVV10", "program": "dft", "known_error": "On layered crystals in our tests, it missed measured formation enthalpies by 0.08 eV per atom and volumes by 1.9% on average. Its competing phases and elements may have used any of our builds. Put on one zero, their energies agreed within 0.13 meV per atom in nine of ten, but about one magnetic run in fifty ended in another state."}, "notes": ["The values with spin–orbit coupling rest on a further run, with no atom moved. All the others leave it out. In our tests on four compounds of Pb, formation energies lay 0.12 eV per atom below measured enthalpies on average without the coupling, and 0.03 below with it.", "The hull is built from a list of measured and predicted phases of these elements, in the same method. Most of those were relaxed by a learned potential and then loosely by DFT, which in a few left the potential's cell as it was.", "In our tests the cohesive energies of 22 transition metals missed by 0.4 eV per atom on average, and a compound carries its elements' errors in proportion.", "Without spin–orbit coupling, which lowers free atoms of Tl, Pb, Bi and Po, the cohesive energy is too high.", "A label such as S1 counts that element's sites, in the structure's order.", "Our list of phases has no other structure of this formula, so none was compared."], "caution": "Some of these results are doubtful; see the notes after them.", "structure": {"cell": {"a": 13.141, "b": 3.658, "c": 6.718, "beta": 118.9}, "sites": [["Bi", "2a", 0, 0, 0], ["Ta", "2d", 0, 0.5, 0.5], ["S", "4i", 0.1222, 0, 0.7599], ["S", "4i", 0.3733, 0, 0.6681]], "relaxed_in": "r²SCAN+rVV10", "before_relaxation": {"source": "a calculated one from the Alexandria database", "space_group": "C2/m", "cell": {"a": 14.69, "b": 3.678, "c": 6.76, "beta": 116.26}, "sites": [["Bi", "2a", 0, 0, 0], ["Ta", "2d", 0, 0.5, 0.5], ["S", "4i", 0.1071, 0, 0.7472], ["S", "4i", 0.3878, 0, 0.6792]]}}, "values": {"formation_energy_eV_per_atom": -0.746, "energy_above_hull_meV_per_atom": 67, "cohesive_energy_eV_per_atom": 4.61, "band_gap_eV": 0.0, "states_at_fermi_level_per_eV_per_atom": 0.06, "unenhanced_sommerfeld_coefficient_mJ_per_K2_per_mol_of_atoms": 0.15, "density_g_per_cm3": 6.09, "volume_Å3_per_atom": 23.56, "magnetic_order": "none", "formation_energy_with_spin_orbit_eV_per_atom": -0.689, "band_gap_with_spin_orbit_eV": 0.0, "states_at_fermi_level_with_spin_orbit_per_eV_per_atom": 0.06, "dimensions_of_bonding": 2, "is_polar": false, "nearest_neighbours_Å": {"Ta–S": 2.42, "Bi–S": 2.74}, "neighbours": {"Bi": "6 S (4 at 2.74 and 2 at 2.77 Å) [BiS₆ octahedron, angles 80 to 100°]", "Ta": "6 S (2 at 2.42 and 4 at 2.50 Å) [TaS₆ octahedron, angles 86 to 94°]", "S1": "2 Ta at 2.50 Å (94° apart) and 1 Bi at 2.77 Å", "S2": "1 Ta at 2.42 Å and 2 Bi at 2.74 Å"}, "shortest_distances_of_other_pairs_Å": {"Bi–Bi": 3.66, "Ta–Ta": 3.66, "Bi–Ta": 3.82}, "lowest_mixture_of_other_formulas": [{"formula": "Bi2S3", "space_group": "Pnma", "share_of_atoms": 0.417, "formation_energy_eV_per_atom": -0.454, "structure_is_from": "the Materials Project"}, {"formula": "TaS3", "space_group": "P2_1/m", "share_of_atoms": 0.333, "formation_energy_eV_per_atom": -0.964, "structure_is_from": "the Materials Project"}, {"formula": "TaS2", "space_group": "P6_3/mmc", "share_of_atoms": 0.25, "formation_energy_eV_per_atom": -1.209, "structure_is_from": "the Materials Project"}], "energy_above_that_mixture_meV_per_atom": 67}, "notes_on_the_results": {"notes": ["DFT reaches this structure both by itself and after a learned potential has taken the relaxation's first steps. No distortion of lower symmetry was looked for, except any that an order of spins or orbitals brings, so the crystal may be unstable against one.", "The states at the Fermi level are averaged over about 0.1 eV. Its bands overlap so little that this average may be what gives it most of them, so they and the Sommerfeld coefficient are only rough.", "Through its 6 S, Bi shares edges with 2 Bi and 4 Ta. Through its 6 S, Ta shares edges with 4 Bi and 2 Ta.", "The strongest bonds, judged by their lengths, form layers, and the shortest contact between those is S–S at 3.45 Å.", "The formation energy is relative to rhombohedral Bi, bcc Ta and orthorhombic S₈.", "No lower state came from starting with parallel spins.", "It has no gap, as the valence and conduction bands overlap, by at least 0.18 eV.", "With spin–orbit coupling it has no gap, as the valence and conduction bands overlap by at least 0.15 eV. Without it there is none, as they overlap by at least 0.18 eV. The two overlaps come from different k-points, so a change in them needn't all be the coupling's.", "Its bands, in r²SCAN+rVV10, touch or overlap only slightly, and that functional can close a real gap."]}, "run_times": {"relaxation_and_ground_state": ["The learned potential PET-MAD, first guess at the structure, which DFT may not use (6 atoms): 9 s on 4 vCPUs (AMD EPYC).", "r²SCAN+rVV10 single point, 3 runs (6 atoms): from 9 s (240 k-points, light settings) to 11 s (60 k-points, spin-polarised) on 4 vCPUs (AMD EPYC), summing to 30 s.", "r²SCAN+rVV10 single point, 2 runs (6 atoms, 240 k-points, spin-polarised, light settings): 8 s each on 16 vCPUs (AMD EPYC).", "r²SCAN+rVV10 relaxation, 3 runs (6 atoms): from 10 s (135 k-points, 8 steps) to 13 s (784 k-points, 4 steps) on 16 vCPUs (AMD EPYC), summing to 34 s.", "r²SCAN+rVV10 relaxation, 3 runs (6 atoms): from 11 s (64 k-points, 5 steps) to 15 s (60 k-points, 7 steps) on 4 vCPUs (AMD EPYC), summing to 37 s.", "r²SCAN+rVV10 single point with band energies, 3 runs (6 atoms, 324 k-points): from 5 s (bands at 63 k-points) to 17 s (bands at 1,601 k-points) on 16 vCPUs (AMD EPYC), summing to 31 s.", "r²SCAN+rVV10 single point with band energies (6 atoms, 324 k-points, bands at 17 k-points): 10 s on 4 vCPUs (AMD EPYC).", "r²SCAN+rVV10 single point with density of states (6 atoms, 135 k-points, 1,080-point k-mesh for the density of states): 8 s on 16 vCPUs (AMD EPYC).", "r²SCAN+rVV10+SOC single point with density of states (6 atoms, 135 k-points, 1,080-point k-mesh for the density of states): 39 s on 16 vCPUs (AMD EPYC).", "r²SCAN+rVV10+SOC single point with band energies (6 atoms, 135 k-points, bands at 12 k-points): 8 s on 16 vCPUs (AMD EPYC).", "Together these used 42 vCPU-minutes."]}}